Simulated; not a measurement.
{"formula": "Sr3OsN3", "space_group": "Cmcm", "property": "altermagnetism and spin splitting", "method": {"name": "r²SCAN", "program": "dft", "known_error": "Its classing of a given order agreed with a second analysis for all 137 antiferromagnets in our tests, so it is as sure as the calculated order and structure."}, "notes": ["These values belong to the calculated collinear order, which may well not be the real one, and another order would have others.", "The values leave out spin–orbit coupling.", "The remaining notes are on the crystal's structure and ground state.", "r²SCAN can give a metal moments that are too large, or that the real one lacks, and can choose the wrong order."], "caution": "The crystal's structure or ground state is in some doubt; see the notes after the results.", "values": {"is_altermagnet": false, "largest_spin_moment_within_a_sphere_μB": 0.28}, "structure": {"cell": {"a": 8.854, "b": 10.79, "c": 5.38}, "sites": [["Sr", "4c", 0, 0.1073, 0.25], ["Sr", "8g", 0.2074, 0.3821, 0.25], ["Os", "4c", 0, 0.695, 0.25], ["N", "4c", 0, 0.8743, 0.25], ["N", "8g", 0.1952, 0.6281, 0.25]], "relaxed_in": "r²SCAN", "starting_structure": "a calculated one from the Alexandria database"}, "ground_state": {"method": "r²SCAN", "program": "dft", "energy_above_hull_meV_per_atom": 10, "magnetic_order": "antiferromagnetic"}, "notes_on_the_results": {"notes": ["In the calculated order, spins are opposed in all of the Os–Os pairs at 5.00 Å and in all at 5.31 Å. The real crystal's pattern can be another.", "It isn't an altermagnet, since an inversion takes one spin's atoms to the other's, which makes the two spins' bands the same at every k-point. None of the orders that were searched is one.", "The remaining notes are on the crystal's structure and ground state.", "The crystal lies 10 meV per atom above another structure of this formula, one from the Materials Project in space group P6_3/m.", "The ground state's bands, in r²SCAN, touch or overlap only slightly, and that functional can close a real gap."]}}